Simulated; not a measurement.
{"formula": "Ru(CO)3(BF4)2·3H2O", "space_group": "R-3", "property": "relaxed structure and formation energy", "method": {"name": "r²SCAN+rVV10", "program": "dft", "known_error": "On molecular and organic crystals with hydrogen in our tests, none with a Hubbard U, it put 14 formation energies 0.1 eV per atom below their measured enthalpies, and made volumes 5% too small, on average. Its competing phases and elements may have used any of our builds. Put on one zero, their energies agreed within 0.13 meV per atom in nine of ten, but about one magnetic run in fifty ended in another state."}, "notes": ["The hull is built from a list of measured and predicted phases of these elements, in the same method. Most of those were relaxed by a learned potential and then loosely by DFT, which in a few left the potential's cell as it was.", "In our tests the cohesive energies of 22 transition metals missed by 0.4 eV per atom on average, and a compound carries its elements' errors in proportion.", "The formation energy leaves out zero-point energy, which matters with so much hydrogen.", "The cohesive energy is relative to free atoms, and not to free molecules.", "A label such as H1 counts that element's sites, in the structure's order.", "Our list of phases has no other structure of this formula, so none was compared.", "In a crystal of molecules, the gap in r²SCAN+rVV10 was typically 35 to 45% narrower than by G₀W₀ in our tests."], "values": {"formation_energy_eV_per_atom": -1.808, "energy_above_hull_meV_per_atom": 15, "cohesive_energy_eV_per_atom": 4.91, "band_gap_eV": 4.9, "gap_is_direct": true, "least_direct_gap_eV": 4.9, "density_g_per_cm3": 2.54, "volume_Å3_per_atom": 10.37, "magnetic_order": "none", "dimensions_of_bonding": 0, "is_polar": false, "nearest_neighbours_Å": {"H–O": 0.98, "C–O": 1.13, "B–F": 1.38, "Ru–C": 1.89}, "neighbours": {"Ru": "3 C at 1.89 Å and 3 O at 2.12 Å [RuC₃O₃ octahedron, angles 82 to 94°]", "H1 and H2": "1 O at 0.98 Å, facing 1 F at 1.78 Å (O–H···F 148 to 153°)", "B1 and B2": "4 F at 1.38 to 1.41 Å", "C": "1 O at 1.13 Å and 1 Ru at 1.89 Å (O–C–Ru 179°)", "O1": "1 C at 1.13 Å", "O2": "2 H at 0.98 Å (105° apart) and 1 Ru at 2.12 Å", "F1, F2, F3 and F4": "1 B at 1.38 to 1.41 Å"}, "lowest_mixture_of_other_formulas": [{"formula": "(H3O)BF4", "space_group": "P-1", "share_of_atoms": 0.692, "formation_energy_eV_per_atom": -2.172, "structure_is_from": "the Materials Project"}, {"formula": "CO2", "space_group": "Pa-3", "share_of_atoms": 0.231, "formation_energy_eV_per_atom": -1.384, "structure_is_from": "the Materials Project"}, {"formula": "C", "share_of_atoms": 0.038}, {"formula": "Ru", "share_of_atoms": 0.038}], "energy_above_that_mixture_meV_per_atom": 15}, "measured": ["Measured at an unlisted temperature: a = 7.567 Å and c = 34.703 Å (Marsh, Acta Crystallographica B, 2002; COD 2103391). The relaxed volume is 6.0% smaller. In the measured cell, the relaxed fractional coordinates put every atom but H within 0.11 Å of its measured place, and every H within 0.32 Å. A measured place of H is often rough, above all where it was found with X-rays, which hardly see H and put it too near the atom that it is bonded to.", "Measured: volume 11.03 Å³/atom (diffraction)."], "structure": {"cell": {"a": 7.405, "c": 34.06}, "sites": [["Ru", "6c", 0, 0, 0.0804], ["H", "18f", 0.0411, 0.4488, 0.3852], ["H", "18f", 0.0492, 0.4298, 0.6369], ["B", "6c", 0, 0, 0.2234], ["B", "6c", 0, 0, 0.3555], ["C", "18f", 0.0941, 0.57, 0.7793], ["O", "18f", 0.0486, 0.4852, 0.2015], ["O", "18f", 0.0861, 0.5685, 0.6272], ["F", "6c", 0, 0, 0.1829], ["F", "6c", 0, 0, 0.3144], ["F", "18f", 0.0308, 0.839, 0.3693], ["F", "18f", 0.0441, 0.848, 0.2378]], "relaxed_in": "r²SCAN+rVV10", "before_relaxation": {"source": "a measured one from the Crystallography Open Database", "space_group": "R-3", "cell": {"a": 7.567, "c": 34.703}, "sites": [["Ru", "6c", 0, 0, 0.0807], ["H", "18f", 0.006, 0.4587, 0.387], ["H", "18f", 0.0539, 0.4574, 0.6353], ["B", "6c", 0, 0, 0.223], ["B", "6c", 0, 0, 0.3566], ["C", "18f", 0.0955, 0.5654, 0.7796], ["O", "18f", 0.042, 0.4901, 0.2018], ["O", "18f", 0.0902, 0.5641, 0.6257], ["F", "6c", 0, 0, 0.1832], ["F", "6c", 0, 0, 0.3167], ["F", "18f", 0.0169, 0.8373, 0.37], ["F", "18f", 0.0377, 0.8498, 0.2366]]}}, "notes_on_the_results": {"notes": ["DFT reaches this structure both by itself and after a learned potential has taken the relaxation's first steps. No distortion of lower symmetry was looked for, except any that an order of spins or orbitals brings, so the crystal may be unstable against one.", "Its volume ends 6% smaller than in the measured structure from which it began. The calculation leaves out thermal and zero-point expansion.", "The strongest bonds, judged by their lengths, form separate RuH₆C₃O₆ and BF₄ groups, and the shortest contact between those is H–F at 1.78 Å. Between atoms other than H it is O–F at 2.66 Å.", "The formation energy is relative to hcp Ru, H₂ molecules, α-rhombohedral B, graphite, O₂ molecules and F₂ molecules.", "The relaxed crystal is itself among the listed phases, and the Materials Project or the COD lists a sample in its space group.", "No moments survive from a start with parallel spins.", "The band gap is direct, at the zone-boundary point k = (0.5, 0, 0.5). Here k is in the reciprocal axes of the conventional cell."]}, "run_times": {"relaxation_and_ground_state": ["The learned potential PET-MAD, first guess at the structure, which DFT may not use (52 atoms): 33 s on 4 vCPUs (AMD EPYC).", "r²SCAN+rVV10 single point, 2 runs (52 atoms, 25 k-points, spin-polarised): 10 to 17 s each on 16 vCPUs (Intel Xeon).", "r²SCAN+rVV10 relaxation, 3 runs (52 atoms): from 8 s (81 k-points, 2 steps) to 27 s (25 k-points, 11 steps) on 16 vCPUs, summing to 46 s.", "r²SCAN+rVV10 single point with band energies, 3 runs (52 atoms, 25 k-points): from 9 s (bands at 33 k-points) to 13 s (bands at 15 k-points) on 16 vCPUs, summing to 34 s.", "Together these used 31 vCPU-minutes."]}}